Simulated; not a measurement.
{"formula": "BaV2O5(SeO3)", "space_group": "Pnma", "property": "an insulator's quasiparticle gap, as photoemission measures it", "method": {"name": "G₀W₀, starting from the crystal as relaxed in r²SCAN", "program": "dft", "settings": {"start": "PBE"}, "as_run": ["G₀W₀ from PBE, by the DFT code, on the structure that r²SCAN relaxed in the DFT code, with the screening's full dependence on frequency and without spin–orbit coupling or phonons."], "by_quantity": ["band gap, least direct gap: G₀W₀ from PBE"], "in_general": "One step of many-body perturbation theory corrects a starting functional's band edges for screened exchange and correlation. Excitons, phonons and spin–orbit coupling, which usually lower absorption edges, are left out. Started from r²SCAN it averaged 0.1 eV above 24 simple solids' measured gaps, and started from HSE06 0.3, scattering by 0.2. Those tests extrapolated the basis, where this calculation takes the DFT code's correction for it, and their errors needn't hold where compact d or f levels form a band edge. The DFT code calculates the quasiparticle levels. Our own scripts extrapolate them in k-points, apply the DFT code's correction for the incomplete basis, interpolate the corrections onto the crystal's denser bands, and for heavy atoms may estimate spin–orbit coupling from its effect in r²SCAN.", "caveats": ["One step of GW depends on its start. From PBE it usually leaves gaps too narrow, most with shallow filled d levels, or where it more than doubles PBE's gap."]}, "notes": ["G₀W₀ from PBE, by the DFT code, on the structure that r²SCAN relaxed in the DFT code, with the screening's full dependence on frequency and without spin–orbit coupling or phonons."], "caution": "Some of these results are doubtful; see the notes after them.", "values": {"band_gap_by_G₀W₀_from_PBE_in_eV": 3.51, "least_direct_gap_by_G₀W₀_from_PBE_in_eV": 3.51, "excess_of_the_least_direct_gap_over_the_band_gap_by_G₀W₀_from_PBE_in_eV": 0}, "structure": {"cell": {"a": 14.051, "b": 5.366, "c": 9.02}, "sites": [["Ba", "4c", 0.0784, 0.25, 0.199], ["V", "4c", 0.2868, 0.25, 0.4404], ["V", "4c", 0.3391, 0.25, 0.0313], ["Se", "4c", 0.1021, 0.25, 0.7798], ["O", "4c", 0.2754, 0.25, 0.1878], ["O", "4c", 0.3043, 0.25, 0.614], ["O", "4c", 0.451, 0.25, 0.079], ["O", "4c", 0.4851, 0.25, 0.7373], ["O", "8d", 0.112, 0.0041, 0.9061], ["O", "8d", 0.1932, 0.0133, 0.4226]], "relaxed_in": "r²SCAN", "starting_structure": "a measured one from the Crystallography Open Database"}, "notes_on_the_results": {"notes": ["Band gap by G₀W₀: 3.51 eV, direct, at Γ. Other k-points, in another valley or along a flat band, lie so near an edge in energy that whether the gap is direct is too close to tell. Taken at face value, the valence band is 0.02 eV lower at the zone-boundary point k = (0, 0, 0.5) than at Γ, and the conduction band is 0.04 eV higher at the zone-boundary point k = (0, 0, 0.5) than at Γ. In r²SCAN the valence-band top lies elsewhere, at the zone-boundary point k = (0, 0.5, 0.5). G₀W₀ puts the band there 0.11 eV below its own top. Here k is in the reciprocal axes of the conventional cell.", "In PBE, G₀W₀'s two edge states lie 1.98 eV apart. With bare exact exchange in place of PBE's exchange and correlation they would lie 14.6 eV apart, so screening takes back 11.1 eV. The quasiparticles' weights Z are 0.71 at the top and 0.71 at the bottom.", "Convergence: 16 k-points, with the screening and the empty bands cut off at 100 eV, give an unconverged 3.76 eV between the final edge states. Extrapolating the mesh, from 6 and 16 points, changes that by 0.00 eV. The DFT code's own correction for the incomplete basis, taken from two further runs on that finer mesh, one without it and one with it and with the program's own choice of bands and screening cutoff, changes those states' separation by −0.25 eV. The numerical error is about ±0.25 eV, mostly from the basis. That error's share from the basis isn't measured for this crystal, but is taken as 40% of the correction, and at least 0.25 eV.", "The compact d levels of V converge very slowly with the basis in GW, so where they form a band edge, the gap rests on the DFT code's correction for that basis, and may be off by a few tenths of an eV. But its accuracy isn't established for V, where the error may be larger. Spin–orbit coupling changes r²SCAN's gap by under 0.02 eV."], "on_the_method": {"caveats": ["The compact d levels of V converge very slowly with the basis in GW, so where they form a band edge, the gap rests on the DFT code's correction for that basis, and may be off by a few tenths of an eV. But its accuracy isn't established for V, where the error may be larger.", "The numerical error is about ±0.25 eV, mostly from the basis. That error's share from the basis isn't measured for this crystal, but is taken as 40% of the correction, and at least 0.25 eV."], "uncertainty_of_the_calculation": {"band gap": "0.25 eV"}}}, "run_times": {"this_calculation": ["G₀W₀@PBE quasiparticle energies with their ground state (48 atoms, 6 k-points, 1,744 bands, 100 eV screening cutoff): 19 min on 16 vCPUs (AMD EPYC).", "G₀W₀@PBE quasiparticle energies with their ground state (48 atoms, 16 k-points, 1,744 bands, 100 eV screening cutoff): 56 min on 60 vCPUs (AMD EPYC).", "G₀W₀@PBE quasiparticle energies without the basis correction, with their ground state (48 atoms, 16 k-points, 1,744 bands, 100 eV screening cutoff): 2.7 min on 16 vCPUs (Intel Xeon).", "G₀W₀@PBE quasiparticle energies with the basis correction, with their ground state (48 atoms, 16 k-points, 1,130 bands, 100 eV screening cutoff): 3.1 min on 16 vCPUs (Intel Xeon).", "r²SCAN single point with band energies (48 atoms, 16 k-points, bands at 3 k-points): 19 s on 16 vCPUs (Intel Xeon).", "r²SCAN+SOC single point with band energies (48 atoms, 16 k-points, with a search for the band edges over many further k-points): 71 s on 16 vCPUs (Intel Xeon).", "Together these used 64 vCPU-hours."]}}